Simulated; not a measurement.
{"formula": "AgInF4", "space_group": "P2_1/c", "property": "electric field gradients and quadrupole couplings", "method": {"name": "r²SCAN", "program": "dft", "known_error": "In our tests on 74 crystals, 83 quadrupole couplings of various elements lay typically 10% from the measured ones, and within 25% four times in five, though small ones can be far off."}, "notes": ["The gradients are for atoms at rest. Vzz is the tensor's principal value of largest size. A coupling is the size of eQVzz/h, for the isotope's tabulated quadrupole moment Q (Stone, IAEA, INDC(NDS)-0833, 2021). A site's number counts its element's sites in the structure's order.", "Spin–orbit coupling is left out, which can move the gradients at and beside In. In our tests it moved some heavy elements' by next to nothing, and Bi's in Bi₂Se₃ by over half.", "The remaining notes are on the crystal's structure and ground state.", "r²SCAN puts Cu's and Ag's filled d levels too high, so such a compound's gap is typically 1 to 2 eV too narrow, and can close."], "values": {"sites": {"Ag": {"Vzz_1e21_V_per_m2": 10.9, "asymmetry": 0.48}, "In": {"Vzz_1e21_V_per_m2": -10.3, "asymmetry": 0.3, "Vzz_axis": "towards a neighbouring F", "isotope": "115In", "quadrupole_coupling_size_MHz": 192, "highest_NQR_line_MHz": 31.7}, "F1": {"Vzz_1e21_V_per_m2": 9.19, "asymmetry": 0.65}, "F2": {"Vzz_1e21_V_per_m2": 9.27, "asymmetry": 0.46}}}, "structure": {"cell": {"a": 5.882, "b": 5.336, "c": 5.649, "beta": 97.83}, "sites": [["Ag", "2a", 0, 0, 0], ["In", "2d", 0.5, 0, 0.5], ["F", "4e", 0.1866, 0.1479, 0.3856], ["F", "4e", 0.384, 0.6804, 0.2945]], "relaxed_in": "r²SCAN", "starting_structure": "a calculated one from the Open Quantum Materials Database"}, "ground_state": {"method": "r²SCAN", "program": "dft", "energy_above_hull_meV_per_atom": 18, "magnetic_order": "none"}, "notes_on_the_results": {"notes": ["By Löwdin's projections, In's p orbital along the axis of Vzz holds 0.33 electrons, and the two across it 0.32 each on average. These counts move charge from anions to cations, so they compare only between sites with like neighbours, and to about 0.03 electron. In our tests an imbalance of under 0.2 electron followed the gradient poorly."]}, "run_times": {"this_property": ["r²SCAN single point with electric field gradients (12 atoms, 224 k-points): 17 s on 4 vCPUs (AMD EPYC).", "r²SCAN single point (12 atoms, 224 k-points): 38 s on 4 vCPUs (AMD EPYC).", "Together these used 3.7 vCPU-minutes."]}}